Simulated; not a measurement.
{"formula": "SrAlSi", "space_group": "P6_3/mmc", "property": "optical response and colour of a metal", "method": {"name": "r²SCAN", "program": "dft", "known_error": "In our tests on 21 metals, its reflectance near 633 nm missed the measured one by 4 percentage points in the median, but by 19 to 28 in copper, TiN and AuAl₂, and in an earlier test by 38 in VN."}, "notes": ["The spectrum is that of independent particles, without local fields or spin–orbit coupling. The free electrons' damping isn't calculated, but taken as 0.1 eV. The transitions between bands are smeared by 0.1 eV, and their lifetimes, which would smooth peaks and dips, are left out.", "A reflectance is a flat surface's at normal incidence, and the colour is that of its mirror reflection in daylight. They and ε are means over polarisations. The film is free-standing and has that mean ε, and the sunlight is AM1.5G. The sphere is far smaller than the wavelength, and a value for a range is a mean over photon energy. The dip is the lowest clear local minimum from 390 to 750 nm, and its place is only rough.", "The lowest plasmon is taken as the first energy at which ε₁ rises through zero with an ε₂ under 2, or under 5 if that zero is sharp. The strongest peak of energy loss can lie far higher. Over 8 eV ε₁ often grazes zero, so the plasmon can be many eV wide, and another zero could have counted. Its energy hasn't been tested against measurement."], "structure": {"cell": {"a": 4.253, "c": 28.65}, "sites": [["Sr", "2a", 0, 0, 0], ["Sr", "4e", 0, 0, 0.1669], ["Al", "2c", "1/3", "2/3", 0.25], ["Al", "4f", "1/3", "2/3", 0.0858], ["Si", "2d", "1/3", "2/3", 0.75], ["Si", "4f", "1/3", "2/3", 0.5811]], "relaxed_in": "r²SCAN", "starting_structure": "a guess, made by putting other elements into another crystal's structure, and relaxing or resizing it with learned potentials"}, "values": {"unscreened_plasma_energy_of_free_electrons_eV": 3.76, "least_unscreened_plasma_energy_over_polarisations_eV": 2.83, "polarisation_of_plasmon_and_onset": "across c", "lowest_plasmon_eV": 12.64, "interband_onset_eV": null, "reflectance_percent": {"450 nm": 39, "550 nm": 38, "633 nm": 29, "650 nm": 27}, "permittivity_at_633_nm": {"ε1": 8.8, "ε2": 5.0}, "dip_in_reflectance": {"wavelength_nm": 690, "reflectance_percent": 25}, "interband_ε2": {"0.5 eV": 2.7, "0.75 eV": 3.0, "1 eV": 17, "1.25 eV": 8.5, "1.5 eV": 5.7, "2 eV": 5.3, "3 eV": 11, "5 eV": 6.5}, "colour_CIELAB": {"L*": 67, "a*": -7, "b*": -3, "C*": 7}, "sunlight_absorbed_by_an_opaque_piece_percent": 59, "daylight_through_a_10_nm_film_percent": 41, "width_of_hyperbolic_range_eV": 0.09, "absorption_of_a_small_sphere_in_water_um2_per_um3": {"400 to 700 nm": 12, "700 to 1350 nm": 12}, "mean_interband_ε2_from_800_to_2500_nm": 8.0}, "ground_state": {"method": "r²SCAN", "program": "dft", "energy_above_hull_meV_per_atom": 0, "magnetic_order": "none"}, "notes_on_the_results": {"notes": ["The free electrons' plasma energy is 3.76 eV (4.2 across c and 2.8 along c). The plasmon is given for light polarised across c, where the crystal conducts best. That polarisation's ε₁ first rises through zero at 1.30 eV, but with an ε₂ of 6.0 that is too damped to count as a plasmon. The lowest zero that is sharp, or has little loss, is the plasmon at 12.64 eV. By axis, the lowest plasmons are: none under 8 eV (a zero at 1.30 eV is too damped) across c and 0.67 eV along c.", "Up to 8 eV, the mean ε₂ of the transitions between bands has local peaks of 17 at 1.0 eV, 15 at 2.7 eV and 17 at 3.5 eV. For light polarised across c, the ε₂ of the transitions between bands is already over 1 at 0.3 eV, the lowest energy that is looked at, so no onset is given. A clear window, in which it stays under 1 just above the plasmon, is looked for only where the plasmon lies under 5 eV.", "At 633 nm, depending on the polarisation, it reflects 30% across c and 26% along c, a contrast of 5 points by the unrounded values.", "Between 0.5 and 5 eV, a small sphere of it in water absorbs with its most prominent peak at 1.29 eV, where its cross-section for each volume is 15 μm² per μm³ and ε is −0.26 + 6.2i for the polarisation that absorbs most. By 5 eV that cross-section has risen further, to 77. The sphere's plasmon needs ε₁ near −3.5 and a small ε₂.", "From 0.72 eV to 0.81 eV the crystal is hyperbolic: ε₁ is negative for one polarisation and positive for another, and in both larger in size than ε₂. The loss matters least at 0.76 eV, where ε is −13 + 6.0i across c and 11 + 7.4i along c. Its lower end is set by the positive ε₁, and just beyond it ε is 5.1 + 5.1i along c. Its upper end is set by the negative ε₁, and just beyond it ε is −6.6 + 7.0i across c."]}, "run_times": {"this_property": ["r²SCAN single point with independent-particle optics (18 atoms, 200 k-points, 208 bands, k·p interpolation between the k-points): 5.9 min on 4 vCPUs (Intel Xeon)."]}}